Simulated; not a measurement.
{"formula": "Gd3Pd7P4", "space_group": "C2/m", "property": "altermagnetism and spin splitting", "method": {"name": "r²SCAN", "program": "dft", "known_error": "Its classing of a given order agreed with a second analysis for all 137 antiferromagnets in our tests, so it is as sure as the calculated order and structure."}, "notes": ["These values belong to the calculated collinear order, which may well not be the real one, and another order would have others.", "The remaining notes are on the crystal's structure and ground state.", "r²SCAN can choose the wrong magnetic order in a metal."], "caution": "The crystal's structure or ground state is in some doubt; see the notes after the results.", "structure": {"cell": {"a": 15.413, "b": 4.008, "c": 9.419, "beta": 125.78}, "sites": [["Gd", "2a", 0, 0, 0], ["Gd", "4i", 0.3194, 0, 0.3231], ["Pd", "2c", 0, 0, 0.5], ["Pd", "4i", 0.1669, 0, 0.4191], ["Pd", "4i", 0.3046, 0, 0.9704], ["Pd", "4i", 0.4906, 0, 0.7166], ["P", "4i", 0.1055, 0, 0.8191], ["P", "4i", 0.341, 0, 0.7459]], "relaxed_in": "r²SCAN", "starting_structure": "a calculated one from the Materials Project"}, "values": {"is_altermagnet": false, "largest_spin_moment_within_a_sphere_μB": 7.04}, "ground_state": {"method": "r²SCAN", "program": "dft", "energy_above_hull_meV_per_atom": 10, "magnetic_order": "antiferromagnetic", "kind_of_order_is_decided_in_this_method": false}, "notes_on_the_results": {"notes": ["In the calculated order, spins are opposed in all of the Gd1–Gd1 pairs at 4.01 Å and in all of the Gd2–Gd2 pairs at 4.01 Å. An element's sites are numbered as they come in the structure. The real crystal's pattern can be another.", "It isn't an altermagnet, since a translation takes one spin's atoms to the other's, which makes the two spins' bands the same at every k-point. None of the orders that were searched is one.", "The remaining notes are on the crystal's structure and ground state.", "The magnetic order is undecided, since the lowest states are too close to rank with confidence."]}}